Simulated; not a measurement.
{"formula": "MgPd2PtO6", "space_group": "Cmmm", "property": "point defect", "of": {"defect": "interstitial H"}, "method": {"name": "HSE06 supercell at one k-point, with the atoms held where r²SCAN left them after a search in PBEsol, and corrected for its size", "program": "VASP 6.6.1, with our DFT code for the band gap and the permittivities, and pydefect 0.10.1 for the correction", "known_error": "Hydrogen's levels were 0.09 eV from measured ones on average in eight semiconductors; those tests had no host whose gap r²SCAN closes."}, "notes": ["Charges from +1 to −1 were calculated, in a supercell of 80 atoms whose images lie 9.5 Å apart. There, at one mean-value k-point, away from Γ, VASP relaxed 13 defect structures with PBEsol, and then, with r²SCAN, the best at each charge that the defect held. A relaxation stops, often at its first step in the second functional, once it is predicted to gain under 4 meV more in the first or 8 meV in the second, and that gain is counted. One that runs out of steps may have up to 50 meV left. The size correction (after Kumagai and Oba) uses a static permittivity of 18 to 28 by axis, from our DFT code's perturbation theory with r²SCAN. That functional gives this crystal a direct gap of only 0.07 eV, so the permittivity is a rough one, from a coarse k-mesh that avoids the points of high symmetry.", "This method can miss carriers that trap themselves on low-spin Co in its oxides, so it may miss one on Pd and Pt here, and a shallow level may in truth be deep.", "Only its likeliest places were calculated, so a lower one may have been missed. Only the nearest neighbours are listed, so longer bonds may be left out.", "A shallow level's depth isn't the hybrid's own, since the model takes its mass and permittivity from the study in r²SCAN."], "caution": "Some of these results are doubtful; see the notes after them.", "structure": {"cell": {"a": 7.094, "b": 9.887, "c": 3.153}, "sites": [["Mg", "2a", 0, 0, 0], ["Pd", "4f", 0.25, 0.25, 0.5], ["Pt", "2b", 0.5, 0, 0], ["O", "4j", 0, 0.149, 0.5], ["O", "8p", 0.2101, 0.3737, 0]], "relaxed_in": "r²SCAN", "starting_structure": "a calculated one from the Open Quantum Materials Database"}, "values": {"host_band_gap_eV": 0.49, "stable_charges": [1, 0], "transition_levels": [{"charges": "+1/0", "above_valence_band_eV": 0.47, "below_conduction_band_eV": 0.02, "kind": "shallow donor"}]}, "ground_state": {"method": "r²SCAN", "program": "our DFT code", "energy_above_hull_meV_per_atom": 39, "magnetic_order": "none"}, "notes_on_the_results": {"notes": ["VASP then ran HSE06 on two of the defect's structures and on the perfect cell, with the atoms held. Those are the states that were stable in r²SCAN or might become so, and the hybrid hasn't tested any other charge. The valence-band top is the perfect cell's highest level, moved by r²SCAN's step from its k-point to the true top, and the gap of 0.5 eV is HSE06's by our DFT code. Spin–orbit coupling is left out, and may narrow that gap by up to a few tenths of an eV.", "As the Fermi level rises through the gap, the defect's charge goes from +1 to 0. (+1/0) is shallow: no deeper state of its electron was found, and a hydrogen-like model with a calculated band mass of 0.76 free-electron masses binds it by roughly 0.023 eV. No negative state was found to be stable in the gap.", "Counting from the valence-band top, the study from r²SCAN's energies, in the same gap, has (+1/0) shallow, about 0.023 eV from the conduction-band bottom by a hydrogen-like model.", "At a charge of +1, it has 1 O at 1.02 Å.", "In HSE06 some of the charge is in a band at a charge of 0, so that state is left out.", "These further numbers aren't settled. A state at a charge of 0 isn't counted, since some of the charge is in a band. If it is counted, then by HSE06's own states, at +1 and 0, (+1/0) lies 0.06 eV inside the conduction band. The energy of so spread an electron depends on the cell. At its one k-point, the perfect crystal's lowest empty level lies 0.34 eV above the conduction-band bottom, and the electron gains up to 0.15 eV by exchange with itself.", "In r²SCAN the crystal's bands meet or nearly do, so its step to the valence-band top is rough.", "The remaining notes are on the crystal's structure and ground state.", "In r²SCAN, a gap as narrow as this crystal's is often half the real one, or less.", "Spin–orbit coupling takes the ground state's density of states at the Fermi level from 0.00 to 0.06 per eV per atom."]}, "run_times": {"this_property": ["Our DFT code, r²SCAN single point, 2 runs (10 atoms): 8 s (105 k-points) and 12 s (360 k-points) on 4 vCPUs (AMD EPYC).", "Our DFT code, HSE06 single point with band energies, 2 runs (10 atoms, 150 k-points, bands at 4 k-points): 76 to 77 s each on 16 vCPUs (AMD EPYC).", "Our DFT code, HSE06 single point (10 atoms, 150 k-points): 38 s on 16 vCPUs (AMD EPYC).", "Our DFT code, r²SCAN single point with band energies (10 atoms, 189 k-points, bands at 4 k-points): 9 s on 4 vCPUs (AMD EPYC).", "Our DFT code, r²SCAN DFPT permittivity and Born charges with their ground state (10 atoms, 105 k-points): 1.7 min on 16 vCPUs (AMD EPYC).", "Our DFT code, r²SCAN DFPT Γ-point phonons with their ground state (10 atoms, 105 k-points): 9.4 min on 16 vCPUs (AMD EPYC).", "pydefect, finite-size charge corrections, 14 runs: 2 to 3 s each on 4 vCPUs, summing to 29 s.", "Its runs, timed or not, include those on the perfect crystal, and the semilocal search for the defect's structures."]}}